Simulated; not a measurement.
{"formula": "LaGaO3", "space_group": "Pnma", "property": "a calculation that gave no result", "of": {"calculation": "a search for hops in a learned potential", "settings": {"ion": "La", "by": "interstitial"}}, "method": {"name": "a search for hops in a learned potential, for the crystal as relaxed in r²SCAN", "program": "UPET 0.3.1, and the DFT code"}, "notes": ["The remaining notes are on the crystal's structure and ground state.", "The gap in r²SCAN is typically 20 to 30% too narrow, by our tests."], "structure": {"cell": {"a": 5.501, "b": 7.782, "c": 5.523}, "sites": [["La", "4c", 0.0203, 0.25, 0.4947], ["Ga", "4a", 0, 0, 0], ["O", "4c", -0.0086, 0.25, 0.9307], ["O", "8d", 0.2262, 0.5371, 0.7267]], "relaxed_in": "r²SCAN", "starting_structure": "a measured one from the Crystallography Open Database"}, "ground_state": {"method": "r²SCAN", "program": "dft", "energy_above_hull_meV_per_atom": 0, "magnetic_order": "none"}, "notes_on_the_results": {"notes": ["No barrier is given for interstitial La, since the search in the learned potential failed to reach the saddle of a hop that may decide the barrier, and a second search, in PET-OMat, gave no sound path either. So DFT had no sound path to calculate. The search ran in the learned potential PET-MAD, in a supercell of 80 atoms that repeats every 11.0 Å, with the crystal's lattice held. The interstitial and its saddles were then relaxed again in a cell of 320 atoms (15.6 Å), whose energies are given. The potential has no notion of charge. The interstitial can rest in several forms. Form A is a pair of La atoms 2.61 Å apart that share one La site. Form B, which is 0.24 eV higher, is a pair of La atoms 2.62 Å apart that share one La site. Form C, which is 0.45 eV higher, is at (0.16, 0.21, 0.20), with 5 O at 2.16 to 2.51 Å, 1 more O at 2.74 Å, 2 Ga at 2.61 to 2.87 Å and 2 La at 2.76 to 2.86 Å. Form D, which is 0.23 eV higher, is at (0.11, 0.52, 0.46), with 5 O at 2.16 to 2.52 Å, 1 more O at 2.71 Å, 2 Ga at 2.61 to 2.87 Å and 2 La at 2.76 to 2.86 Å. Energies are counted from the interstitial's lowest form. The interstitial's lowest hops are one from form D to form B, in which 2 atoms move together, by 1.31 and 1.03 Å, with its saddle at 0.44 eV; one from form D to form B, in which 2 atoms move together, by 1.31 and 0.81 Å, at 0.46 eV; one from form A to form A, in which 3 atoms move together, by 2.82, 1.39 and 1.23 Å, at 0.52 eV (0.87 in the smaller cell); one from form A to form D, in which 2 atoms move together, by 1.95 and 1.23 Å, at 0.64 eV (1.14 in the smaller cell); one from form A to form C, in which 2 atoms move together, by 1.39 and 0.76 Å, at 0.68 eV. Of 30 candidate hops, 9 were followed to a saddle, and 2 of those proved to be several hops in a row. The search dropped 2 of the 30 beforehand, for lying over about 5 eV halfway or for sliding to another resting place. As the potential relaxes them, without DFT, the hops that it followed to a saddle cross the crystal along b at 0.46 eV, which is at best an upper limit. That figure doesn't count as a value. Halfway along, and roughly relaxed by the potential in the smaller cell, one hop whose saddle wasn't reached lies at 0.24 eV (though its saddle is probably over 0.46). The search broke down there, so that is no result. Every barrier, place, length and energy here, but the perfect crystal's, comes from structures that the learned potential relaxed and DFT didn't. Fixed settings of the search for hops, unless a run says otherwise: BFGS relaxes the defect's forms to 0.015 eV/Å or for 150 steps, whichever comes first. Each hop is first relaxed halfway along, in up to 5 of the roomiest ways past the atoms in between. Only hops that may bear on a barrier, and a few more, get a band, by one of those ways. Another way gets one only if its middle lies below that band's top, so a lower way can be missed. A band starts with 5 to 9 images between its ends, and has springs of 1 eV/Å² and the improved tangent. FIRE moves it to 0.3 eV/Å or for 25 steps, and then, with its top image climbing and looser limits for the others, to 0.04 eV/Å or for 80 steps. A band that passes a resting place is split there. A top image that hasn't settled is then moved on its own, by BFGS. A hop is given up if its ends relax to other places, if over 0.12 eV/Å is left on its top image, or if an atom jumps over 2.2 Å between images. In a larger cell BFGS relaxes each form and saddle to 0.01 eV/Å or for 110 steps, with a saddle kept from moving along its unstable mode, or along its band if none is found. It counts as lost there if its fastest atom's distance to one of its 4 nearest neighbours changes by over 0.3 Å. Any band still running 120 minutes into the search is stopped, and so is any relaxation at 180 minutes. Fixed settings of the denser bands in PET-MAD: up to 12 hops that still have no saddle, and may decide the easiest path or the barrier that was asked for, get such bands from two starts, and keep the lower. Those have 7 to 35 images between their ends, whatever number the run has set, and springs of 5 eV/Å². FIRE moves them whole for up to 250 steps, and only then do their top images climb, by BFGS. They are given up 220 minutes into the search, and in this potential the search's other two limits on time are 180 minutes longer than usual. Within one search, any second potential only recalculates the energies, with no atom moved, and its figures aren't given here."]}, "run_times": {"this_calculation": ["The learned potential PET-MAD, relaxations and nudged elastic bands for an interstitial's hops, then single points of the smaller cell in PET-OMat (81 atoms, at least 9 paths, minima and saddles relaxed again with 321 atoms): 2.4 h on 16 vCPUs (AMD EPYC).", "The learned potential PET-OMat, relaxations and nudged elastic bands for an interstitial's hops, unfinished (81 atoms): 2.3 h on 16 vCPUs (Intel Xeon).", "Together these used 75 vCPU-hours."]}}